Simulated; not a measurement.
{"formula": "CsRbGeI4", "space_group": "I4mm", "property": "electric field gradients and quadrupole couplings", "method": {"name": "r²SCAN+rVV10", "program": "dft", "known_error": "In our tests on 74 crystals, 83 quadrupole couplings of various elements lay typically 10% from the measured ones, and within 25% four times in five, though small ones can be far off."}, "notes": ["The gradients are for atoms at rest. Vzz is the tensor's principal value of largest size. A coupling is the size of eQVzz/h, for the isotope's tabulated quadrupole moment Q (Stone, IAEA, INDC(NDS)-0833, 2021). A site's number counts its element's sites in the structure's order.", "Spin–orbit coupling is left out, which can move the gradients at and beside I. In our tests it moved some heavy elements' by next to nothing, and Bi's in Bi₂Se₃ by over half.", "The remaining notes are on the crystal's structure and ground state.", "With spin–orbit coupling a gap in r²SCAN+rVV10 is usually too narrow, so it needn't be nearer the real one than the gap without."], "caution": "The crystal's structure or ground state is in some doubt; see the notes after the results.", "values": {"sites": {"Cs": {"Vzz_1e21_V_per_m2": -0.82, "asymmetry": 0.0, "isotope": "133Cs", "quadrupole_coupling_size_MHz": 0.068, "highest_NQR_line_MHz": 0.015}, "Rb": {"Vzz_1e21_V_per_m2": -1.05, "asymmetry": 0.0, "isotope": "87Rb", "quadrupole_coupling_size_MHz": 3.4, "highest_NQR_line_MHz": 1.7}, "Ge": {"Vzz_1e21_V_per_m2": 1.41, "asymmetry": 0.0, "isotope": "73Ge", "quadrupole_coupling_size_MHz": 6.69, "highest_NQR_line_MHz": 1.12}, "I1": {"Vzz_1e21_V_per_m2": 22.0, "asymmetry": 0.0, "Vzz_axis": "along c (towards a neighbouring Ge)", "isotope": "127I", "quadrupole_coupling_size_MHz": 366, "highest_NQR_line_MHz": 110}, "I2": {"Vzz_1e21_V_per_m2": 26.2, "asymmetry": 0.0, "Vzz_axis": "along c (towards a neighbouring Ge)", "isotope": "127I", "quadrupole_coupling_size_MHz": 436, "highest_NQR_line_MHz": 131}, "I3": {"Vzz_1e21_V_per_m2": 48.2, "asymmetry": 0.09, "Vzz_axis": "at right angles to c (towards a neighbouring Ge)", "isotope": "127I", "quadrupole_coupling_size_MHz": 802, "highest_NQR_line_MHz": 240}}}, "structure": {"cell": {"a": 5.806, "c": 18.636}, "sites": [["Cs", "2a", 0, 0, 0], ["Rb", "2a", 0, 0, 0.2791], ["Ge", "2a", 0, 0, 0.6415], ["I", "2a", 0, 0, 0.4759], ["I", "2a", 0, 0, 0.8003], ["I", "4b", 0, 0.5, 0.1426]], "relaxed_in": "r²SCAN+rVV10", "starting_structure": "a calculated one from the Alexandria database"}, "ground_state": {"method": "r²SCAN+rVV10", "program": "dft", "energy_above_hull_meV_per_atom": 26, "magnetic_order": "none"}, "notes_on_the_results": {"notes": ["By Löwdin's projections, I1's p orbital along the axis of Vzz holds 1.71 electrons, and the two across it 1.87 each on average; I2's p orbital along the axis of Vzz holds 1.63 electrons, and the two across it 1.91 each on average; I3's p orbital along the axis of Vzz holds 1.48 electrons, and the two across it 1.88 each on average. These counts move charge from anions to cations, so they compare only between sites with like neighbours, and to about 0.03 electron. In our tests such counts followed large changes of a gradient, but not always those of about 10%.", "The remaining notes are on the crystal's structure and ground state.", "At its size, the gap in r²SCAN+rVV10 is typically 20 to 40% too narrow, by our tests, and can be under half the real one."]}, "run_times": {"this_property": ["r²SCAN+rVV10 single point with electric field gradients (7 atoms, 147 k-points): 25 s on 4 vCPUs (Intel Xeon).", "r²SCAN+rVV10 single point (7 atoms, 147 k-points): 27 s on 4 vCPUs (Intel Xeon).", "Together these used 3.5 vCPU-minutes."]}}